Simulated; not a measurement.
{"formula": "BP", "space_group": "F-43m", "property": "point defect", "of": {"defect": "interstitial Li"}, "method": {"name": "r²SCAN supercell at one k-point, searched from several starting structures in PBEsol, corrected for its size, and set against HSE06's band edges, with the energies of the states that are stable or nearly so from a larger supercell of 128 atoms", "program": "VASP 6.6.1, with our DFT code for the band edges and the permittivity, and pydefect 0.10.1 for the correction", "known_error": "This sort of defect wasn't checked systematically, but donors' levels deeper than 0.1 eV were 0.4 eV from measured ones on average, and anion vacancies' 0.6 eV; formation energies were 0.5 eV off for Schottky and Frenkel pairs, nearly all in halides, and a like calculation of neutral oxygen vacancies was 0.8 eV off; those tests had no larger supercell."}, "notes": ["Charges from +1 to −1 were calculated, in a supercell of 54 atoms whose images lie 9.6 Å apart. There, at one mean-value k-point, away from Γ, VASP relaxed seven defect structures with PBEsol, and then, with r²SCAN, the best at each charge that the defect held. A relaxation stops, often at its first step in the second functional, once it is predicted to gain under 4 meV more in the first or 8 meV in the second, and that gain is counted. One that runs out of steps may have up to 50 meV left. The size correction (after Kumagai and Oba) uses a static permittivity of 8.8.", "Only the nearest neighbours are listed, so longer bonds may be left out.", "The remaining notes are on the crystal's structure and ground state.", "The gap in r²SCAN is typically 20 to 30% too narrow, by our tests."], "structure": {"cell": {"a": 4.537}, "sites": [["B", "4a", 0, 0, 0], ["P", "4c", 0.25, 0.25, 0.25]], "relaxed_in": "r²SCAN", "starting_structure": "a measured one from the Crystallography Open Database"}, "values": {"host_band_gap_eV": 1.96, "stable_charges": [1, 0], "transition_levels": [{"charges": "+1/0", "above_valence_band_eV": 1.91, "below_conduction_band_eV": 0.05, "kind": "shallow donor"}], "formation_energy_with_fermi_level_at_valence_band_top_eV": {"+1": 1.02, "0": 2.93}, "formation_energy_with_fermi_level_in_mid_gap_eV": 2.01, "growth_for_these_energies": {"favours_the_defect": "most", "chemical_potentials_from_elements_at_0_K_eV": {"Li": -0.83}, "in_equilibrium_with": ["solid B₆P from the Materials Project", "solid Li₃P from the Materials Project"]}}, "ground_state": {"method": "r²SCAN", "program": "our DFT code", "energy_above_hull_meV_per_atom": 0, "magnetic_order": "none"}, "notes_on_the_results": {"notes": ["Aligned by the mean electrostatic potential, HSE06's valence-band top lies 0.39 eV below r²SCAN's, and its conduction-band bottom 0.13 eV above r²SCAN's, whose gap is 1.44 eV with the supercell's settings. Unless it is said below, a deep level stays put while those edges move, so its depth changes by that edge's shift.", "With r²SCAN, VASP also relaxed the states that are stable or nearly so in a larger supercell, of 128 atoms whose images lie 12.8 Å apart, and corrected them likewise. That changed their energies by −0.03 eV at +1. The results include those changes, while the structures and any other state's energy are the first cell's. Counting from the valence-band top, the first cell alone gave (+1/0) shallow, about 0.055 eV from the conduction-band bottom by a hydrogen-like model.", "The level (+1/0) is shallow: no deeper state of its electron was found by a search that began in PBEsol, and a hydrogen-like model with a calculated band mass of 0.31 free-electron masses binds it by roughly 0.055 eV.", "At a charge of +1, it has 4 B at 2.01 Å and 6 P at 2.32 Å.", "From its element at 0 K, whatever else that would form, it costs 0.83 eV less."]}, "run_times": {"this_property": ["Our DFT code, r²SCAN single point (2 atoms, 7×7×7 k-mesh): 2 s on 4 vCPUs (AMD EPYC).", "Our DFT code, HSE06 single point with band energies (2 atoms, 9×9×9 k-mesh, bands at 3 k-points): 10 s on 16 vCPUs (AMD EPYC).", "Our DFT code, r²SCAN single point with band energies (2 atoms, 9×9×9 k-mesh, bands at 4 k-points): 2 s on 4 vCPUs (AMD EPYC).", "Our DFT code, r²SCAN DFPT Γ-point phonons, permittivity and Born charges with their ground state (2 atoms, 7×7×7 k-mesh, 7×7×7 k-mesh for the density and further k-points of its own for the field's response): 4 s on 4 vCPUs (AMD EPYC).", "pydefect, finite-size charge corrections, 8 runs: 2 s each on 4 vCPUs (AMD EPYC), summing to 16 s.", "Its runs, timed or not, include those on the perfect crystal, and any on an element, but not those behind its hull of competing phases."]}}